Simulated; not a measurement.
{"formula": "Ce2Pt2In", "space_group": "P4/mbm", "property": "relaxed structure and formation energy", "method": {"name": "r²SCAN", "program": "our DFT code", "known_error": "On alloys and other crystals with few anions or none in our tests, it missed measured formation enthalpies by 0.05 eV per atom and volumes by 1.5% on average."}, "notes": ["A learned potential took the relaxation's first steps, and DFT finished it. No distortion of lower symmetry was looked for, except any that an order of spins or orbitals brings, so the crystal may be unstable against one.", "The values with spin–orbit coupling rest on a further run, with no atom moved and the spins started along c. All the others leave it out. In our tests on six compounds, our DFT code and VASP differed by 0.01 eV per atom on average in the coupling's effect on the formation energy.", "The hull is built from a list of measured and predicted phases of these elements, in the same method. Most of those were relaxed by a learned potential and then loosely by DFT, which in a few left the potential's cell as it was.", "In our tests the cohesive energies of 22 transition metals missed by 0.4 eV per atom on average, and a compound carries its elements' errors in proportion.", "The states at the Fermi level are averaged over about 0.1 eV.", "The formation energy is relative to fcc Ce, fcc Pt and tetragonal In.", "Our list of phases has no other structure of this formula, so none was compared.", "r²SCAN leaves the 4f electron of trivalent Ce at the Fermi level, which can make an insulator a metal. A partly filled 4f shell has several states in r²SCAN, and a calculation can end in one that is up to 0.1 eV per atom above the lowest.", "r²SCAN can give a metal moments that are too large, or that the real one lacks, and can choose the wrong order.", "The moment on Ce is the spin alone, without the orbital moment, which opposes the spin and is usually larger."], "caution": "Some of these results are doubtful; see the notes after them.", "structure": {"cell": {"a": 7.853, "c": 3.818}, "sites": [["Ce", "4g", 0.1729, 0.6729, 0], ["Pt", "4h", 0.3689, 0.8689, 0.5], ["In", "2b", 0, 0, 0.5]], "relaxed_in": "r²SCAN", "before_relaxation": {"source": "a calculated one from the Materials Project", "space_group": "P4/mbm", "cell": {"a": 7.834, "c": 3.808}, "sites": [["Ce", "4g", 0.1718, 0.6718, 0], ["Pt", "4h", 0.368, 0.868, 0.5], ["In", "2b", 0, 0, 0.5]]}}, "values": {"formation_energy_eV_per_atom": -1.12, "energy_above_hull_meV_per_atom": 2, "cohesive_energy_eV_per_atom": 5.46, "band_gap_eV": 0.0, "states_at_fermi_level_per_eV_per_atom": 1.26, "unenhanced_sommerfeld_coefficient_mJ_per_K2_per_mol_of_atoms": 2.98, "density_g_per_cm3": 11.08, "volume_Å3_per_atom": 23.55, "magnetic_order": "antiferromagnetic", "kind_of_order_is_decided_in_this_method": true, "net_moment_μB_per_formula_unit": 0.0, "formation_energy_with_spin_orbit_eV_per_atom": -1.092, "band_gap_with_spin_orbit_eV": 0.0, "states_at_fermi_level_with_spin_orbit_per_eV_per_atom": 1.37, "dimensions_of_bonding": 3, "is_polar": false, "nearest_neighbours_Å": {"Ce–Pt": 2.9, "Pt–In": 3.07}, "neighbours": {"Ce": "6 Pt (2 at 2.90 and 4 at 3.07 Å), 4 In at 3.48 Å and 3 Ce (2 at 3.82 and 1 at 3.84 Å)", "Pt": "6 Ce (2 at 2.90 and 4 at 3.07 Å), 1 Pt at 2.91 Å and 2 In at 3.07 Å", "In": "4 Pt at 3.07 Å and 8 Ce at 3.48 Å"}, "shortest_distances_of_other_pairs_Å": {"In–In": 3.82}, "lowest_mixture_of_other_formulas": [{"formula": "CePtIn", "space_group": "P-62m", "share_of_atoms": 0.6, "formation_energy_eV_per_atom": -1.064, "structure_is_from": "the Materials Project"}, {"formula": "CePt", "space_group": "Cmcm", "share_of_atoms": 0.4, "formation_energy_eV_per_atom": -1.208, "structure_is_from": "the Materials Project"}], "energy_above_that_mixture_meV_per_atom": 2}, "measured": ["Measurements find no magnetic order (quoted by Rayaprol and Pöttgen, arXiv:cond-mat/0509703, 2005)."], "notes_on_the_results": {"notes": ["The relaxed crystal is itself among the listed phases, one from the Materials Project, and the Materials Project or the COD lists a sample in its space group.", "In its magnetic order, a distortion shifts atoms by up to 0.02 Å, which is averaged out in the structure that is given."]}, "run_times": {"relaxation_and_ground_state": ["Our DFT code, r²SCAN single point, 6 runs (10 atoms): from 40 s (180 k-points, light settings) to 13 min (180 k-points, spin-polarised, light settings) on 4 vCPUs (AMD EPYC), summing to 25 min.", "Our DFT code, r²SCAN single point, 14 runs (spin-polarised): from 65 s (20 atoms, 96 k-points, light settings) to 9.8 min (20 atoms, 256 k-points) on 16 vCPUs (AMD EPYC), summing to 50 min.", "Our DFT code, r²SCAN relaxation, 7 runs (spin-polarised): from 2.1 min (10 atoms, 160 k-points, 6 steps) to 27 min (20 atoms, 256 k-points, 4 steps) on 16 vCPUs (AMD EPYC), summing to 75 min.", "Our DFT code, r²SCAN single point with band energies (20 atoms, 256 k-points, bands at 91 k-points, spin-polarised): 9.3 min on 16 vCPUs (AMD EPYC).", "Our DFT code, r²SCAN single point with density of states (20 atoms, 45 k-points, 360-point k-mesh for the density of states, spin-polarised): 71 s on 16 vCPUs (AMD EPYC).", "Our DFT code, r²SCAN+SOC single point with density of states (20 atoms, 45 k-points, 360-point k-mesh for the density of states): 29 min on 16 vCPUs (AMD EPYC).", "Together these used 45 vCPU-hours."]}}